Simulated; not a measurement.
{"formula": "MgTiPt2Bi2", "space_group": "I-42d", "property": "orbital make-up of the electronic states", "method": {"name": "r²SCAN, with Löwdin's projections of the states", "program": "our DFT code", "known_error": "In our tests on 61 crystals, our DFT code and VASP agreed within 0.05 eV on a centre and 1 point on a share nine times in ten, but another choice of orbitals often changes a share by 10 to 60% of itself, and typically moves a centre by 0.1 eV, or by 0.3 for an early metal's d and 0.7 for a metal's p."}, "notes": ["Our DFT code projects the states on free atoms' orbitals, made orthogonal by Löwdin's method, and our own script averages over energy, so counts and shares are approximate.", "A shell's centre is the mean energy of the middle 80% of its filled states, over all its element's atoms, and its marks are the means around their 10% and 90% points. Its count includes its share of the bonds, so a formally empty shell has one too.", "Energies are from the Fermi level, and states are counted down to −12 eV, or −17 for Ti 3d, Bi 6s and Bi 6p. A shell may have gaps between its marks, so its centre is a mean and needn't be a level. Weight in a distant band can pull a mark far out, and the centre too.", "Densities of states are of both spins, and are converged to about 5%, except beside narrow peaks and in dips. Those at the Fermi level are averaged over about 0.1 eV, so beside a steep edge they take in its tail.", "The rest of the states lies in shells that aren't named, such as most elements' outer s, or in no orbital, as between the atoms. Most metals' empty p shells aren't projected on, so their neighbours' counts and shares take in part of that weight.", "These states are calculated without spin–orbit coupling, which would split Bi 6p and Pt 5d."], "caution": "The crystal's structure or ground state is in some doubt; see the notes after the results.", "values": {"filled_shells": {"Ti 3d": {"electrons_per_atom": 2.8, "centre_eV": -2.1, "lower_mark_eV": -5.0, "upper_mark_eV": -0.4}, "Pt 5d": {"electrons_per_atom": 9.1, "centre_eV": -3.98, "lower_mark_eV": -5.2, "upper_mark_eV": -2.4}, "Bi 6s": {"electrons_per_atom": 1.8, "centre_eV": -11.67, "lower_mark_eV": -12.4, "upper_mark_eV": -6.0}, "Bi 6p": {"electrons_per_atom": 3.8, "centre_eV": -3.65, "lower_mark_eV": -6.2, "upper_mark_eV": -0.9}}, "states_at_the_fermi_level_per_eV_per_atom": 0.034, "mean_states_per_eV_per_atom_in_ranges_from_the_fermi_level": {"−1.5 to 0 eV": 0.47, "−0.3 to 0 eV": 0.17, "0 to 0.3 eV": 0.035, "0 to 1.5 eV": 0.77}, "shares_at_the_fermi_level_percent": {"Ti 3d": 69, "Bi 6p": 10, "Pt 5d": 7, "Bi 6s": 3, "the rest": 11}, "states_at_the_fermi_level_per_eV_per_atom_of_its_element": {"Ti 3d": 0.14, "Pt 5d": 0.007, "Bi 6s": 0.003, "Bi 6p": 0.011}}, "structure": {"cell": {"a": 6.382, "c": 12.836}, "sites": [["Mg", "4a", 0, 0, 0], ["Ti", "4b", 0, 0, 0.5], ["Pt", "8d", 0.2745, 0.25, 0.125], ["Bi", "8c", 0, 0, 0.2423]], "relaxed_in": "r²SCAN", "starting_structure": "a calculated one from the Open Quantum Materials Database"}, "ground_state": {"method": "r²SCAN", "program": "our DFT code", "energy_above_hull_meV_per_atom": 4, "magnetic_order": "none"}, "notes_on_the_results": {"notes": ["Within 1.5 eV of the Fermi level the density of states, per eV and atom and averaged over about 0.1 eV, is highest (2.08) at +1.20 eV. It stays above half of that from +0.88 to +1.43 eV. Within 1.5 eV of the Fermi level it is lowest (0.024) at +0.05 eV.", "The remaining notes are on the crystal's structure and ground state.", "The ground state's bands, in r²SCAN, touch or overlap only slightly, and that functional can close a real gap."]}, "run_times": {"this_property": ["Our DFT code, r²SCAN single point with density of states (12 atoms, 5×5×5 k-mesh, 12×12×12 k-mesh for the density of states): 36 s on 16 vCPUs (AMD EPYC)."]}}